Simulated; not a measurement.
{"material": "ZnO with Be on 25% of the cation sites, as a (0001) film at +3% biaxial strain", "wanted": "its permittivity, stiffness and piezoelectric constants", "series": ["ZnO with n Be on cation sites, in a cell of 48 formula units, as a film at +3% strain: the number n changes", "ZnO with 12 Be on cation sites, in a cell of 48 formula units, as a film: the strain changes", "ZnO with 12 X on cation sites, in a cell of 48 formula units, as a film at +3% strain: the element X changes"], "method": "Plane-wave PAW DFT in our DFT code, at 0 K, in a neutral periodic cell of 48 formula units, Zn36Be12O48, with a smooth cutoff centred at 570 eV (510 in HSE06). Structures were searched with the learned potential PET-MAD, and relaxed on the forces of r²SCAN+rVV10. The cations are in one fixed quasi-random arrangement. The film is a bulk cell with no surfaces, whose plane is held at this strain from the same composition's stress-free wurtzite phase (positive is tensile). Its height is free. Values in r²SCAN, PBEsol and LDA are each relaxed again in that functional, on its own lattice. Gaps are between the last filled and the first empty level on four k-points that include Γ, after a search for lower electronic states, and HSE06's are on the r²SCAN+rVV10 structures. Optical permittivities and Born charges are by perturbation theory, on k-points that our DFT code refines. The ions' harmonic response, the stiffness and the Berry phases are by finite differences on a shifted 2×2×2 k-mesh.", "definitions": "Permittivities are relative and at fixed strain, stiffnesses are at fixed field, and piezoelectric constants are the proper ones. All are those of one domain, with no part from moving walls, hopping defects or a change of phase. Axis 3 is c, from a cation to the anion that it bonds along c, and the tensors are averaged about it. d33f = e33/C33 and e31f = e31 − e33·C13/C33 are a clamped film's, kt² = e33²/(e33² + ε₀·ε33·C33), and the sound speed is the longitudinal one at open circuit. Stiffnesses are the slopes of the stress in the strained state, and C13 is that of σ3. The effective polar frequency is that at which one vibration with all the Born charges' strength would give the ions' part of the permittivity. The shifts are means along axis 3, for a field or a strain along it, and linearity is tested only there. Coordinations are Hoppe's effective ones.", "known_errors": ["Mean errors of r²SCAN+rVV10 against measurements at room temperature, with marks that were set beforehand: undoped wurtzites' stiffness, 5% on 15 values (mark 10%); undoped wurtzites' piezoelectric constants, 17% on 6 values (mark 20%); undoped wurtzites' static permittivity, 8% on 5 values (mark 15%); d33 in wurtzite alloys other than AlScN, 57% on 4 values (mark 30%), which misses; their gain in d33, 37% on 6 changes with doping (mark 50%); wurtzites' optical permittivity, 12% on 11 values (mark 10%) and 37% on 5 changes with doping (mark 50%), which misses.", "For ZnO and its alloys alone, the sizes were off by these amounts: static permittivity +12 to +18% (2 values); constants e +9 to +43% (3 values); constants d +71 to +122% (2 values); stiffness −19 to +14% (5 values); optical permittivity +13 to +20% (7 values).", "Most alloys' measured values are films' or resonators', and laboratories differ by up to about half, so that error may not all be the method's. Strained films, GaN's piezoelectric constants and hosts other than AlN, GaN and ZnO weren't checked against measurements.", "Against denser k-meshes, in three alloys, the semilocal permittivities, stiffnesses and e33 moved by 0.2% at most, and the shears' e by under 2%.", "In 8 polar cells VASP, along our DFT code's patterns of shifts, differed on average by 12.6% in the ions' part of ε33, 1.2% in e33 and 0.3% in C33.", "In 12 nitride alloys, the standard deviation between two or three quasi-random arrangements was 0 to 8% in e33, 1 to 12% in d33f and 0 to 5% in ε33."], "phases": {"wurtzite": {"static_permittivity_33": {"r²SCAN+rVV10": 10.34, "r²SCAN": 10.44, "PBEsol": 11.06, "LDA": 10.39}, "static_permittivity_11": {"r²SCAN+rVV10": 9.67, "r²SCAN": 10.02, "PBEsol": 10.44, "LDA": 9.68}, "optical_permittivity_33": {"r²SCAN+rVV10": 3.95, "r²SCAN": 3.92, "PBEsol": 4.43, "LDA": 4.31}, "optical_permittivity_11": {"r²SCAN+rVV10": 3.93, "r²SCAN": 3.9, "PBEsol": 4.38, "LDA": 4.27}, "e33_C_per_m2": {"r²SCAN+rVV10": 1.77, "r²SCAN": 1.69, "PBEsol": 1.66, "LDA": 1.72}, "e31_C_per_m2": {"r²SCAN+rVV10": -0.35, "r²SCAN": -0.3, "PBEsol": -0.31, "LDA": -0.37}, "e15_C_per_m2": {"r²SCAN+rVV10": -0.27, "r²SCAN": -0.21, "PBEsol": -0.25, "LDA": -0.31}, "d33f_pm_per_V": {"r²SCAN+rVV10": 8.86, "r²SCAN": 8.53, "PBEsol": 8.45, "LDA": 8.04}, "e31f_C_per_m2": {"r²SCAN+rVV10": -1.31, "r²SCAN": -1.19, "PBEsol": -1.17, "LDA": -1.27}, "thickness_coupling_kt2_percent": {"r²SCAN+rVV10": 14.6, "r²SCAN": 13.5, "PBEsol": 12.5, "LDA": 13.1}, "C33_GPa": {"r²SCAN+rVV10": 199, "r²SCAN": 199, "PBEsol": 196, "LDA": 214}, "C11_GPa": {"r²SCAN+rVV10": 221, "r²SCAN": 217, "PBEsol": 210, "LDA": 230}, "C12_GPa": {"r²SCAN+rVV10": 110, "r²SCAN": 104, "PBEsol": 101, "LDA": 113}, "C13_GPa": {"r²SCAN+rVV10": 108, "r²SCAN": 104, "PBEsol": 101, "LDA": 112}, "C44_GPa": {"r²SCAN+rVV10": 57, "r²SCAN": 58, "PBEsol": 54, "LDA": 57}, "sound_speed_along_c_km_per_s": {"r²SCAN+rVV10": 6.65, "r²SCAN": 6.63, "PBEsol": 6.53, "LDA": 6.73}, "gap_eV": {"r²SCAN+rVV10": 2.07, "r²SCAN": 2.11, "PBEsol": 1.55, "LDA": 1.68, "HSE06": 3.38}, "lattice_constants_A": {"r²SCAN+rVV10": [3.181, 4.832], "r²SCAN": [3.19, 4.849], "PBEsol": [3.185, 4.853], "LDA": [3.146, 4.798]}, "what_explains_them_in_r²SCAN+rVV10": {"c_over_a": 1.519, "mean_u": 0.3935, "least_and_most_buckling_of_a_column_A": [0.42, 0.77], "volume_per_cation_site_A3": 21.18, "density_g_per_cm3": 5.276, "by_element": {"Zn": {"coordination": 4.0, "bond_A": 1.981, "bader_charge_e": 1.29, "born_charge_11_33_e": [2.07, 2.13], "shift_against_O_pm_per_MV_per_cm": 0.39, "shift_against_O_pm_per_percent_of_strain": 1.74}, "Be": {"coordination": 3.9, "bond_A": 1.705, "bader_charge_e": 1.77, "born_charge_11_33_e": [1.97, 1.94], "shift_against_O_pm_per_MV_per_cm": 0.26, "shift_against_O_pm_per_percent_of_strain": 0.49}, "O": {"coordination": 3.4, "bond_A": 1.866, "bader_charge_e": -1.41, "born_charge_11_33_e": [-2.04, -2.08]}}, "mean_stress_in_the_plane_GPa": 7.3, "effective_polar_frequency_11_33_per_cm": [412, 394], "ions'_part_of_the_permittivity_33": {"linear": 6.39, "between fields of ±1 MV/cm": 6.4}, "with_the_ions_clamped": {"e33_C_per_m2": -0.53, "C33_GPa": 310}, "ions'_part_of_e33_C_per_m2": {"linear": 2.3, "between strains of ±0.5%": 2.3}}}}, "changes": {"from": "ZnO with Be on 25% of the cation sites, as a (0001) film at 0% biaxial strain", "the wurtzite phase's static permittivity along c": {"r²SCAN+rVV10": 0.64, "r²SCAN": 0.44, "PBEsol": 0.65, "LDA": 0.71, "methods_agree_on_the_sign": "yes"}, "the wurtzite phase's e33, in C/m²": {"r²SCAN+rVV10": 0.64, "r²SCAN": 0.68, "PBEsol": 0.6, "LDA": 0.56, "methods_agree_on_the_sign": "yes"}, "the wurtzite phase's d33 with its plane clamped, in pm/V": {"r²SCAN+rVV10": 4.39, "r²SCAN": 4.46, "PBEsol": 4.12, "LDA": 3.73, "methods_agree_on_the_sign": "yes"}, "the wurtzite phase's thickness coupling kt², in %": {"r²SCAN+rVV10": 9.1, "r²SCAN": 9.1, "PBEsol": 7.8, "LDA": 7.6, "methods_agree_on_the_sign": "yes"}, "the wurtzite phase's C33, in GPa": {"r²SCAN+rVV10": -53, "r²SCAN": -49, "PBEsol": -49, "LDA": -54, "methods_agree_on_the_sign": "yes"}}, "r²SCAN+rVV10_structure_of_the_wurtzite_phase": {"cell_A": [[9.544, 0.0, 0.0], [0.0, 11.02, 0.0], [0.0, 0.0, 9.665]], "fractional_positions": {"Zn": "0.0073 0.9883 0.9965; 0.1809 0.2447 0.9912; 0.9966 0.1731 0.2449; 0.1715 0.4256 0.2555; 0.0094 0.9963 0.4988; 0.1802 0.2480 0.5055; 0.0058 0.1635 0.7491; 0.1812 0.4195 0.7391; 0.0011 0.5039 0.0046; 0.0037 0.6713 0.2350; 0.1809 0.9114 0.2465; 0.0051 0.5054 0.4920; 0.1845 0.7488 0.4960; 0.0120 0.6711 0.7596; 0.1879 0.9130 0.7535; 0.3379 0.1634 0.2437; 0.4978 0.4245 0.2459; 0.4850 0.2534 0.5078; 0.3386 0.5047 0.9880; 0.4905 0.7543 0.0067; 0.4959 0.9074 0.2477; 0.4875 0.7471 0.4947; 0.4902 0.9180 0.7538; 0.8259 0.2491 0.0012; 0.6591 0.1770 0.2354; 0.6545 0.0047 0.4948; 0.8300 0.2533 0.4938; 0.6503 0.1713 0.7576; 0.8267 0.4182 0.7455; 0.6562 0.4919 0.0082; 0.8236 0.7527 0.0010; 0.8239 0.9143 0.2431; 0.6540 0.4968 0.4943; 0.8305 0.7494 0.4978; 0.6498 0.6550 0.7464; 0.8247 0.9165 0.7556", "Be": "0.1863 0.7515 0.0069; 0.3482 0.0000 0.0023; 0.4944 0.2407 0.9945; 0.3353 0.0052 0.5078; 0.3386 0.1666 0.7588; 0.4920 0.4105 0.7557; 0.3417 0.6568 0.2531; 0.3384 0.5034 0.5069; 0.3343 0.6672 0.7543; 0.6526 0.0058 0.0097; 0.8319 0.4258 0.2594; 0.6654 0.6596 0.2599", "O": "0.0031 0.9951 0.2020; 0.1706 0.2561 0.1966; 0.0049 0.1700 0.4513; 0.1915 0.4257 0.4646; 0.0064 0.9879 0.7063; 0.1913 0.2387 0.7126; 0.9997 0.1626 0.9545; 0.1671 0.4174 0.9436; 0.9822 0.4929 0.2097; 0.1991 0.7386 0.1825; 0.0072 0.6775 0.4395; 0.1946 0.9252 0.4537; 0.0005 0.5011 0.6965; 0.1929 0.7380 0.6978; 0.0229 0.6886 0.9677; 0.1966 0.9059 0.9591; 0.3392 0.0006 0.1681; 0.4909 0.2607 0.1632; 0.3356 0.1439 0.4438; 0.4720 0.4232 0.4478; 0.3375 0.0244 0.6825; 0.4738 0.2607 0.7094; 0.3529 0.1507 0.9347; 0.4955 0.3939 0.9287; 0.3342 0.5204 0.1897; 0.5001 0.7262 0.2119; 0.3341 0.6416 0.4264; 0.4748 0.9237 0.4521; 0.3533 0.5128 0.6906; 0.4754 0.7435 0.7011; 0.3192 0.6763 0.9276; 0.5005 0.9327 0.9593; 0.6577 0.0038 0.1801; 0.8291 0.2780 0.2060; 0.6550 0.1752 0.4391; 0.8315 0.4234 0.4311; 0.6590 0.0026 0.6960; 0.8294 0.2447 0.6990; 0.6441 0.1585 0.9629; 0.8312 0.4202 0.9463; 0.6819 0.5091 0.2133; 0.8069 0.7378 0.2052; 0.6610 0.6672 0.4315; 0.8296 0.9217 0.4475; 0.6378 0.4796 0.6989; 0.8282 0.7415 0.7041; 0.6560 0.6622 0.9475; 0.8051 0.9306 0.9604"}}, "run_times": ["one phase's search with PET-MAD, and its r²SCAN+rVV10 relaxations in our DFT code, 2 runs (96 atoms): 110 to 216 s each on 8 vCPUs (AMD EPYC, Intel Xeon).", "one phase's r²SCAN+rVV10 relaxations in our DFT code as a clamped film, with starts and steps from PET-MAD (96 atoms): 74 s on 8 vCPUs (Intel Xeon).", "r²SCAN+rVV10 relaxations and responses to fields and strains, for 1 phase, in our DFT code (96 atoms): 2,619 s on 16 vCPUs (AMD EPYC).", "the phases relaxed again in r²SCAN, in our DFT code, with steps from PET-MAD (96 atoms): 87 s on 8 vCPUs (Intel Xeon).", "r²SCAN relaxations and responses to fields and strains, for 1 phase, in our DFT code (96 atoms): 1,989 s on 16 vCPUs (Intel Xeon 6975P-C).", "the phases relaxed again in PBEsol, in our DFT code, with steps from PET-MAD (96 atoms): 67 s on 8 vCPUs (Intel Xeon).", "PBEsol relaxations and responses to fields and strains, for 1 phase, in our DFT code (96 atoms): 1,334 s on 16 vCPUs (AMD EPYC).", "the phases relaxed again in LDA, in our DFT code, with steps from PET-MAD (96 atoms): 54 s on 8 vCPUs (Intel Xeon).", "LDA relaxations and responses to fields and strains, for 1 phase, in our DFT code (96 atoms): 2,047 s on 16 vCPUs (AMD EPYC).", "HSE06 single points in our DFT code, with a search for lower electronic states (96 atoms): 11 s on one H100."]}